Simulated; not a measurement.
{"formula": "Ca5(BO3)3F", "space_group": "Cm", "property": "point defect", "of": {"defect": "interstitial H"}, "method": {"name": "r²SCAN supercell at one k-point, searched from several starting structures in PBEsol, corrected for its size, and set against HSE06's band edges", "program": "VASP 6.6.1, with our DFT code for the band edges and the permittivity, and pydefect 0.10.1 for the correction", "known_error": "Hydrogen's levels were 0.07 eV from measured ones on average in eight semiconductors, though in wide gaps it came out deep where a shallow state is also seen; formation energies were 0.5 eV off for Schottky and Frenkel pairs, nearly all in halides, and a like calculation of neutral oxygen vacancies was 0.8 eV off."}, "notes": ["Charges from +1 to −1 were calculated, in a supercell of 72 atoms whose images lie 9.7 Å apart. There, at one mean-value k-point, away from Γ, VASP relaxed eleven defect structures with PBEsol, and then, with r²SCAN, the best at each charge that the defect held. A relaxation stops, often at its first step in the second functional, once it is predicted to gain under 4 meV more in the first or 8 meV in the second, and that gain is counted. One that runs out of steps may have up to 50 meV left. The size correction (after Kumagai and Oba) uses a static permittivity of 7.2 to 14.9 by axis.", "Only its likeliest places were calculated, so a lower one may have been missed. Only the nearest neighbours are listed, so longer bonds may be left out. HSE06 often makes so wide a gap too narrow, by a few tenths of an eV or, in the widest, by over 2 eV, so levels may lie further from one edge or both than is given, and one just inside the true gap may be missed. The edges' error also passes into the formation energies of charged states, and of those with a shallow or localised carrier.", "The remaining notes are on the crystal's structure and ground state.", "The gap in r²SCAN is typically 20 to 30% too narrow, by our tests."], "values": {"host_band_gap_eV": 6.04, "stable_charges": [1, -1], "transition_levels": [{"charges": "+1/-1", "above_valence_band_eV": 3.47, "below_conduction_band_eV": 2.57}], "formation_energy_with_fermi_level_at_valence_band_top_eV": {"+1": -1.48, "-1": 5.46}, "formation_energy_with_fermi_level_in_mid_gap_eV": 1.54, "growth_for_these_energies": {"favours_the_defect": "most", "chemical_potentials_from_elements_at_0_K_eV": {"H": -0.71}, "in_equilibrium_with": ["H₂ gas at 1000 K and 1 bar"]}}, "structure": {"cell": {"a": 8.122, "b": 16.041, "c": 3.534, "beta": 100.77}, "sites": [["Ca", "2a", 0, 0, 0], ["Ca", "4b", 0.112, 0.3824, 0.2933], ["Ca", "4b", 0.235, 0.1783, 0.6357], ["B", "2a", 0.3542, 0, 0.6758], ["B", "4b", 0.4194, 0.304, 0.0495], ["O", "2a", 0.1822, 0, 0.5869], ["O", "4b", 0.0569, 0.1453, 0.06], ["O", "4b", 0.2639, 0.3272, 0.8476], ["O", "4b", 0.4321, 0.2282, 0.2368], ["O", "4b", 0.4413, 0.0742, 0.7212], ["F", "2a", 0.7952, 0, 0.3928]], "relaxed_in": "r²SCAN", "starting_structure": "a measured one from the Crystallography Open Database"}, "ground_state": {"method": "r²SCAN", "program": "our DFT code", "energy_above_hull_meV_per_atom": 4, "magnetic_order": "none"}, "notes_on_the_results": {"notes": ["Aligned by the mean electrostatic potential, HSE06's valence-band top lies 0.81 eV below r²SCAN's, and its conduction-band bottom 0.34 eV above r²SCAN's, whose gap is 4.90 eV with the supercell's settings. Unless it is said below, a deep level stays put while those edges move, so its depth changes by that edge's shift.", "The level (+1/−1) takes more than one electron at once (negative U), and there the charge 0 lies 1.27 eV higher.", "At a charge of +1, it has 1 O at 0.98 Å. At a charge of −1, it has 1 B at 1.33 Å.", "With the Fermi level at the valence-band top, the formation energy is 3.26 eV at a charge of 0. By these runs that charge is never stable.", "H₂ is taken as no richer than at 1000 K and 1 bar, and all else is at 0 K. Steam and hydrogen's other gaseous compounds are counted only as solids at 0 K, so in a crystal that hydrogen reduces easily the true formation energy is higher. With the Fermi level less than 1.48 eV above the valence-band top, or less than 0.58 eV below the conduction-band bottom, its energy is below zero, so it would form until it had pushed the Fermi level back."]}, "run_times": {"this_property": ["Our DFT code, r²SCAN single point (18 atoms, 48 k-points): 20 s on 4 vCPUs (Intel Xeon).", "Our DFT code, HSE06 single point with band energies (18 atoms, 24 k-points, bands at 1 k-point): 33 s on 16 vCPUs (AMD EPYC).", "Our DFT code, r²SCAN single point with band energies (18 atoms, 81 k-points, bands at 4 k-points): 35 s on 4 vCPUs (Intel Xeon).", "Our DFT code, r²SCAN DFPT Γ-point phonons, permittivity and Born charges with their ground state (18 atoms, 48 k-points, further k-points of its own for the field's response): 5 s on one H100 GPU.", "pydefect, finite-size charge corrections, 11 runs: 2 to 3 s each on 4 vCPUs, summing to 24 s.", "Its runs, timed or not, include those on the perfect crystal, and any on an element, but not those behind its hull of competing phases."]}}